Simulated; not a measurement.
{"material": "amorphous Bi₆₄Ba₃₆ oxide", "family": "optical oxide films and glasses", "design": {"base": "Bi", "second": "Ba", "second_percent": 36, "third": null, "third_percent": 0, "fourth": null, "fourth_percent": 0}, "nominal_atomic_percent": {"Ba": 15.52, "Bi": 27.59, "O": 56.9}, "method": "One cell of this glass, which learned potentials quenched from the melt and DFT then relaxed. One cell's values scatter about the glass's. Springs kept the hot anions from pairing. So fast a quench leaves more disorder than a real glass has, and the composition may really crystallise or unmix. VASP then calculated the cells in r²SCAN+rVV10 at one k-point, without spin. A cell counts as relaxed if no force is over 0.15 eV/Å. A learned potential proposes how the ions follow a strain or a field, and directions in which it slides are pinned. That can leave one cell's modulus a fifth too high. The moduli are Voigt's averages, an upper bound. Neighbours are counted within 1.32 times the cation's usual distance to its three nearest anions, and their means are over the cations. The mean bond length averages each kind of bond's median. The formation energy is from the elements' crystals and molecules, whose runs had their own cutoff and k-meshes, with no correction. The electrons' responses are plain r²SCAN's. ε∞ and the Born charges are from our DFT code, by perturbation theory on a 3×3×3 mesh, and the ions' part of κ from its r²SCAN+rVV10 forces at one k-point. For the charges and the ions' part, our DFT code first relaxed each cell's atoms and volume again, in r²SCAN+rVV10. ε∞, the other values and any relaxed structure shown are of the cells as VASP had relaxed them. The spectrum is VASP's, of independent electrons on a 2×2×2 mesh, with the empty bands raised by HSE06's shift. Tauc's line is fitted where α is 30,000 to 200,000 per cm, and no gap is given where it ends well below the cells' lowest transitions. The index is at 633 nm, from our DFT code's ε∞, with that spectrum's dispersion.", "check_against_measurements": {"summary": "Against measurements on dense films and bulk glasses of oxides and oxynitrides, this method's mean error, and its root-mean-square error in a change, were: density 1% low and 5% (45 cases); Young's modulus 18% low and 21% (29 cases); index 1% high and 3% (34 cases); dielectric constant κ 3% low and 37% (76 cases); Tauc gap 13% low and 23% (31 cases, and 1 with no value). Over amorphous materials of all sorts, they were 1% high and 2% for 50 bond lengths, and 1% high and 13% for 53 coordination numbers. No formation energy or thermal conductivity was compared. Those cases had ε∞, the Born charges and the forces from VASP, so the index and κ with our DFT code's haven't been compared with measurements.", "properties": {"density": {"bar": "met", "least_change_taken_as_resolved": "12%"}, "Young's modulus": {"bar": "missed, with an error in a change of 21% (23% among films), against a bar of 11% and 64% for predicting no change", "least_change_taken_as_resolved": "26%"}, "refractive index": {"bar": "missed, with an error in a change of 4.1% among films, against a bar of 3.5% and 19% for predicting no change", "least_change_taken_as_resolved": "7%"}, "dielectric constant κ": {"bar": "missed, with an error in a change of 37% (45% among films), against a bar of 15% and 90% for predicting no change", "least_change_taken_as_resolved": "57%"}, "Tauc gap": {"bar": "missed, with an error in a change of 23%, against a bar of 9% and 39% for predicting no change", "least_change_taken_as_resolved": "26%"}, "mean bond length": {"bar": "missed, with an error in a change of 2.7% among films, against a bar of 2% and 22% for predicting no change", "least_change_taken_as_resolved": "4%"}, "mean coordination number": {"bar": "missed, with an error in a change of 13% (15% among films), against a bar of 10% and 69% for predicting no change", "least_change_taken_as_resolved": "17%"}}}, "doubts": ["Our DFT code's relaxation rearranged it, moving an atom by 2.7 Å, so the ions' part of its κ is of a different structure from its other values."], "atoms_in_the_cell": {"Ba": 16, "Bi": 28, "O": 58}, "density_g_per_cm3": 6.916, "youngs_modulus_gpa": null, "mean_coordination": 4.955, "mean_bond_length_angstrom": 2.448, "formation_energy_ev_per_atom": -1.82, "static_dielectric_constant": 18.921, "refractive_index": 2.143, "tauc_gap_ev": 3.173, "bulk_modulus_gpa": null, "shear_modulus_gpa": null, "electronic_dielectric_constant": 4.276, "hse06_gap_between_levels_at_gamma_ev": 3.092, "failures": [], "structure_from_the_learned_potential": {"cubic_cell_side_angstrom": 13.255, "positions_angstrom": {"Ba": [[6.217, 9.918, 5.185], [13.123, 8.957, 1.674], [8.475, 13.236, 6.155], [0.788, 6.168, 6.147], [9.878, 6.928, 4.603], [4.565, 7.11, 7.258], [11.609, 12.366, 0.057], [9.202, 9.729, 7.631], [5.47, 4.036, 10.899], [2.486, 11.364, 7.218], [3.958, 0.268, 4.275], [7.613, 7.237, 10.231], [2.998, 3.307, 8.123], [4.483, 2.458, 0.87], [10.331, 1.734, 2.786], [8.611, 2.221, 9.688]], "Bi": [[12.523, 9.57, 5.843], [12.494, 12.626, 4.412], [6.825, 8.356, 1.385], [8.167, 0.895, 13.099], [1.518, 2.607, 11.77], [8.327, 11.883, 10.653], [5.785, 10.23, 8.793], [10.964, 3.292, 12.506], [12.282, 5.157, 2.34], [1.096, 1.704, 2.607], [6.981, 2.93, 3.693], [2.051, 12.55, 13.238], [2.821, 9.207, 4.027], [2.217, 5.659, 0.835], [7.316, 4.432, 7.2], [11.729, 12.409, 9.023], [5.307, 0.461, 7.739], [3.682, 4.674, 3.931], [10.609, 3.429, 5.992], [7.989, 4.785, 0.579], [9.975, 7.676, 0.509], [0.615, 1.436, 6.452], [2.686, 6.391, 10.289], [12.461, 3.842, 9.009], [11.674, 9.301, 10.371], [6.727, 12.327, 2.264], [9.781, 10.519, 3.395], [5.217, 0.301, 11.012]], "O": [[0.316, 6.351, 0.715], [5.98, 1.377, 2.765], [6.998, 13.254, 9.713], [7.12, 12.346, 12.391], [7.516, 4.753, 9.234], [3.313, 1.66, 11.948], [11.854, 7.684, 6.092], [7.114, 10.121, 2.423], [6.252, 1.798, 12.063], [0.671, 11.164, 0.598], [8.606, 7.607, 2.213], [11.074, 4.435, 4.167], [9.815, 8.615, 9.924], [11.325, 6.977, 2.377], [3.132, 2.758, 3.329], [8.687, 12.897, 1.748], [2.997, 4.722, 5.834], [9.784, 12.314, 8.381], [4.256, 7.976, 4.749], [1.885, 3.618, 0.476], [6.925, 8.388, 8.125], [8.096, 3.197, 1.924], [0.619, 0.705, 12.709], [9.429, 0.232, 11.421], [8.548, 1.993, 4.526], [9.051, 9.513, 5.062], [11.852, 9.783, 3.793], [3.566, 10.961, 4.785], [5.998, 4.582, 0.143], [2.015, 5.61, 2.972], [4.401, 12.172, 8.79], [2.207, 6.069, 8.315], [10.883, 9.496, 0.645], [8.89, 3.678, 12.187], [10.644, 1.568, 0.232], [1.354, 0.668, 4.463], [10.83, 4.377, 1.025], [4.709, 6.469, 9.918], [6.803, 12.263, 4.322], [0.749, 2.478, 8.901], [4.926, 1.804, 9.357], [9.18, 5.063, 6.467], [7.708, 2.438, 7.3], [0.151, 12.78, 7.09], [1.313, 8.894, 5.536], [10.942, 2.52, 8.819], [7.943, 8.319, 12.886], [2.533, 0.391, 1.778], [12.03, 10.299, 8.497], [3.405, 0.863, 6.799], [2.808, 4.349, 10.741], [4.27, 9.543, 7.596], [12.547, 0.252, 2.499], [10.328, 12.341, 4.411], [11.235, 11.256, 10.926], [6.912, 11.198, 7.328], [12.434, 4.23, 6.911], [12.017, 1.32, 5.268]]}}, "structure_relaxed_by_dft": {"cubic_cell_side_angstrom": 12.917, "positions_angstrom": {"Ba": [[6.075, 9.534, 5.013], [12.862, 8.556, 1.62], [8.388, 12.803, 5.879], [0.482, 5.827, 5.73], [9.483, 6.72, 4.45], [4.212, 6.855, 7.022], [11.449, 12.006, 12.868], [9.028, 9.272, 7.421], [5.006, 4.017, 10.716], [2.345, 11.117, 7.14], [3.846, 0.25, 4.228], [7.371, 6.925, 9.981], [3.035, 3.149, 7.78], [4.582, 2.446, 1.0], [10.165, 1.687, 2.447], [8.354, 2.252, 9.327]], "Bi": [[12.195, 9.346, 5.758], [12.283, 12.292, 4.134], [6.464, 8.05, 1.159], [8.134, 0.914, 12.6], [1.352, 2.365, 11.534], [8.198, 11.464, 10.247], [5.577, 9.832, 8.624], [10.797, 3.474, 11.957], [11.971, 4.974, 2.189], [1.204, 1.993, 2.582], [6.944, 2.978, 3.804], [2.273, 12.059, 0.096], [2.679, 8.896, 3.879], [2.11, 5.501, 0.5], [6.823, 4.398, 6.955], [11.53, 12.026, 8.898], [5.326, 0.335, 7.53], [3.482, 4.955, 3.734], [10.249, 3.255, 5.869], [7.824, 4.668, 0.529], [9.707, 7.463, 0.443], [0.504, 1.449, 6.339], [2.398, 6.679, 10.015], [12.459, 4.149, 9.036], [11.499, 8.827, 10.161], [6.584, 12.038, 2.108], [9.534, 10.235, 3.146], [5.101, 0.326, 10.739]], "O": [[0.091, 6.0, 0.415], [5.914, 1.35, 3.125], [6.86, 0.004, 9.361], [7.009, 12.028, 12.0], [7.073, 4.541, 9.003], [3.365, 1.933, 11.534], [11.363, 7.511, 6.064], [6.685, 9.839, 2.177], [6.244, 1.852, 11.734], [0.865, 10.702, 0.679], [8.237, 7.354, 2.089], [11.049, 4.456, 4.367], [9.703, 8.018, 9.62], [10.993, 6.808, 2.322], [3.073, 2.844, 3.361], [8.575, 12.511, 1.594], [2.996, 4.781, 5.719], [9.631, 11.895, 8.079], [4.15, 7.566, 4.443], [1.934, 3.448, 0.749], [6.707, 8.032, 7.787], [7.637, 2.994, 1.787], [0.872, 0.246, 11.933], [9.331, 0.174, 10.9], [8.741, 2.186, 4.467], [8.818, 9.281, 4.892], [11.613, 9.575, 3.645], [3.491, 10.613, 4.688], [5.749, 4.678, 0.123], [1.638, 5.745, 3.077], [4.31, 11.821, 8.736], [1.879, 5.748, 8.241], [10.607, 9.298, 0.666], [8.65, 3.608, 11.734], [10.724, 1.606, 12.775], [1.313, 0.756, 4.443], [10.299, 4.201, 1.152], [4.425, 6.423, 9.682], [6.842, 11.792, 4.135], [1.029, 2.65, 9.282], [4.893, 1.786, 9.07], [8.716, 4.91, 6.237], [7.116, 2.348, 6.843], [12.873, 12.443, 7.015], [1.272, 8.522, 5.47], [10.843, 2.928, 9.639], [7.702, 8.134, 12.411], [2.534, 0.558, 1.713], [12.002, 9.923, 8.356], [3.278, 0.774, 6.697], [2.279, 4.949, 11.258], [3.977, 9.243, 7.462], [12.325, 0.255, 2.254], [10.12, 12.065, 4.114], [10.779, 10.71, 10.658], [6.705, 10.866, 7.178], [12.315, 3.751, 6.994], [11.651, 1.355, 5.096]]}}, "notes_on_the_results": {"why_null": "Values of youngs_modulus_gpa, bulk_modulus_gpa and shear_modulus_gpa that aren't known to be sound are left out."}, "run_times": ["r²SCAN response to a field in our DFT code, 4 runs (100 to 102 atoms): 45 to 55 s each on one H100.", "r²SCAN+rVV10 relaxation in our DFT code, 2 runs (100 to 102 atoms): 89 to 513 s each on 8 vCPUs (AMD EPYC, Intel Xeon).", "r²SCAN+rVV10 force constants in our DFT code, along moves proposed by the learned potential PET-MAD-S 1.6, 2 runs (100 to 102 atoms): 488 to 627 s each on 8 vCPUs (Intel Xeon)."]}